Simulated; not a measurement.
{"formula": "Zn3In2S6", "space_group": "P3m1", "property": "relaxed structure and ground state", "method": {"name": "B3LYP", "program": "dft", "in_general": "The crystal is relaxed with density functional theory in a plane-wave PAW code, using B3LYP, a hybrid functional that was fitted to molecules, with a fifth of exact exchange, with spin. DFT starts from a learned potential's guess (PET-MAD or PET-OMat) where that lies near the starting structure, and from the starting structure too where the guess goes far. A few collinear magnetic orders are tried wherever a moment survives, and the relaxation keeps the starting symmetry unless such an order lowers it. All this is at 0 K, for perfectly ordered crystals, without zero-point energy, spin–orbit coupling, a Hubbard U or long-range dispersion forces. Here r²SCAN relaxes each crystal first and searches its magnetic orders. B3LYP then relaxes it again on a coarser k-mesh, and its energy is corrected to the usual mesh by the change that r²SCAN shows between the two. In HSE06, where we tested it, that leaves an error of about 2 meV per atom in an insulator, and up to 20 in a metal. Where both functionals give a crystal no moments and a gap of over 0.15 eV, and r²SCAN shows that the coarser mesh displaces its structure, that is corrected in the same way."}, "structure": {"cell": {"a": 3.948, "c": 18.646}, "sites": [["Zn", "1a", 0, 0, 0], ["Zn", "1a", 0, 0, 0.4235], ["Zn", "1b", "1/3", "2/3", 0.5916], ["In", "1b", "1/3", "2/3", 0.1834], ["In", "1c", "2/3", "1/3", 0.7984], ["S", "1a", 0, 0, 0.2355], ["S", "1a", 0, 0, 0.5603], ["S", "1a", 0, 0, 0.8782], ["S", "1b", "1/3", "2/3", 0.0476], ["S", "1b", "1/3", "2/3", 0.3883], ["S", "1b", "1/3", "2/3", 0.729]], "relaxed_in": "B3LYP", "starting_structure": "a calculated one from the Materials Project", "before_relaxation": {"space_group": "P3m1", "cell": {"a": 3.906, "c": 18.784}, "sites": [["Zn", "1a", 0, 0, 0], ["Zn", "1a", 0, 0, 0.4266], ["Zn", "1b", "1/3", "2/3", 0.5981], ["In", "1b", "1/3", "2/3", 0.1764], ["In", "1c", "2/3", "1/3", 0.8028], ["S", "1a", 0, 0, 0.2313], ["S", "1a", 0, 0, 0.5636], ["S", "1a", 0, 0, 0.8804], ["S", "1b", "1/3", "2/3", 0.0429], ["S", "1b", "1/3", "2/3", 0.3894], ["S", "1b", "1/3", "2/3", 0.7323]]}}, "values": {"volume_Å3_per_atom": 22.88, "density_g_per_cm3": 4.08, "formation_energy_eV_per_atom": -0.794, "band_gap_eV": 0.68, "least_direct_gap_eV": 0.68, "magnetic_order": "none"}, "notes_on_the_results": {"notes": ["Relaxed Zn₃In₂S₆: space group P3m1, 11 atoms in the primitive cell, 22.88 Å³ per atom, 4.08 g/cm³", "Neighbours: Zn1, Zn2 and Zn3 have 4 S at 2.27 to 2.56 Å [ZnS₄ tetrahedron, angles 104 to 114°]. In1 has 4 S (3 at 2.48 and 1 at 2.53 Å) [InS₄ tetrahedron, angles 106 to 113°]. In2 has 6 S (3 at 2.62 and 3 at 2.72 Å) [InS₆ octahedron, angles 85 to 98°]. S1 has 3 In at 2.48 Å. S2 has 4 Zn (3 at 2.35 and 1 at 2.55 Å). S3 has 1 Zn at 2.27 Å and 3 In at 2.72 Å. S4 has 3 Zn at 2.45 Å and 1 In at 2.53 Å. S5 has 3 Zn at 2.37 Å. S6 has 1 Zn at 2.56 Å and 3 In at 2.62 Å. The shortest Zn–Zn distance is 3.88 Å and In–In 3.95 Å.", "The strongest bonds, judged by their lengths, form layers, and the shortest contact between those is Zn–S at 3.51 Å.", "DFT ends in this structure both from the starting structure and from a learned potential's guess.", "Formation energy: −0.794 eV per atom, from hcp Zn (space group P6_3/mmc), tetragonal In (space group I4/mmm) and orthorhombic S₈ (space group Fddd).", "Magnetism: no moments.", "r²SCAN had relaxed the crystal to 21.59 Å³ per atom.", "Band gap (B3LYP): 0.68 eV, direct, at Γ. On this structure r²SCAN has no gap."]}, "run_times": {"this_calculation": ["r²SCAN single point, 10 runs (11 atoms): from 8 s (36 k-points) to 21 s (200 k-points) on 4 vCPUs (Intel Xeon), summing to 2.5 min.", "r²SCAN single point, 2 runs (11 atoms, 784 k-points): 7 to 17 s each on 16 vCPUs.", "r²SCAN relaxation, 2 runs (11 atoms): 9 s (144 k-points, 7 steps) and 20 s (200 k-points, 2 steps) on 16 vCPUs.", "r²SCAN relaxation (11 atoms, 98 k-points, 7 steps): 28 s on 4 vCPUs (Intel Xeon).", "B3LYP relaxation, 2 runs (11 atoms, 9 steps): 45 s (36 k-points) and 1.9 min (72 k-points) on 16 vCPUs (AMD EPYC).", "r²SCAN single point with band energies, 2 runs (11 atoms, 225 k-points): 9 s (bands at 115 k-points) and 24 s (bands at 338 k-points) on 16 vCPUs (AMD EPYC).", "r²SCAN single point with band energies (11 atoms, 225 k-points, bands at 8 k-points): 13 s on 4 vCPUs (Intel Xeon).", "B3LYP single point (11 atoms, 98 k-points): 35 s on 16 vCPUs (Intel Xeon).", "B3LYP single point with band energies (11 atoms, 98 k-points, bands at 4 k-points): 43 s on 16 vCPUs (AMD EPYC).", "Together these used 98 vCPU-minutes."]}}